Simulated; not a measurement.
{"formula": "InGeS3", "space_group": "P-31m", "property": "point defect", "of": {"defect": "F on S's site"}, "method": {"name": "HSE06 supercell at one k-point, with the atoms held where r²SCAN+rVV10 left them after a search in PBEsol, and corrected for its size", "program": "VASP 6.6.1, with our DFT code for the band gap and the permittivities, and pydefect 0.10.1 for the correction", "known_error": "Twenty donors' levels were 0.13 eV from measured ones on average, but the eight deeper than 0.1 eV were 0.3 off and the worst 1.2; it binds localised holes less deeply than our study in r²SCAN, by up to 2 eV in the widest gaps."}, "notes": ["Charges from +1 to −1 were calculated, in a supercell of 60 atoms whose images lie 10.9 Å apart. There, at one mean-value k-point, away from Γ, VASP relaxed eleven defect structures with PBEsol, and then, with r²SCAN+rVV10, the best at each charge that the defect held. A relaxation stops, often at its first step in the second functional, once it is predicted to gain under 4 meV more in the first or 8 meV in the second, and that gain is counted. One that runs out of steps may have up to 50 meV left. The size correction (after Kumagai and Oba) uses a static permittivity of 5.4 to 15.0 by axis.", "Only the nearest neighbours are listed, so longer bonds may be left out.", "The remaining notes are on the crystal's structure and ground state.", "The gap in r²SCAN+rVV10 is typically 20 to 30% too narrow, by our tests."], "caution": "The crystal's structure or ground state is in some doubt; see the notes after the results.", "values": {"host_band_gap_eV": 1.91, "stable_charges": [1, -1], "transition_levels": [{"charges": "+1/-1", "above_valence_band_eV": 1.09, "below_conduction_band_eV": 0.82}]}, "structure": {"cell": {"a": 6.298, "c": 6.549}, "sites": [["In", "2c", "1/3", "2/3", 0], ["Ge", "2e", 0, 0, 0.1782], ["S", "6k", 0.3433, 0, 0.2581]], "relaxed_in": "r²SCAN+rVV10", "starting_structure": "a calculated one from the Alexandria database"}, "ground_state": {"method": "r²SCAN+rVV10", "program": "our DFT code", "energy_above_hull_meV_per_atom": 6, "magnetic_order": "none"}, "notes_on_the_results": {"notes": ["VASP then ran HSE06 on four of the defect's structures and on the perfect cell, with the atoms held. Those are the states that were stable in r²SCAN or might become so, and the hybrid hasn't tested any other charge. The valence-band top is the perfect cell's highest level, moved by r²SCAN's step from its k-point to the true top, and the gap of 1.9 eV is HSE06's by our DFT code.", "As the Fermi level rises through the gap, the defect's charge goes from +1 to −1. (+1/−1) lies 1.09 eV above the valence-band top and 0.82 eV below the conduction-band bottom. It takes more than one electron at once (negative U), and there the charge 0 lies 0.12 eV higher.", "Counting from the valence-band top, the study from r²SCAN+rVV10's energies, in the same gap, has (+1/0) at 1.01 eV; (0/−1) at 1.01 eV. That study's energy at a charge of 0 isn't plain r²SCAN's, whose self-interaction tends to spread a carrier. The trapped hole's energy is taken from its orbital, as calculated in the same structure without that carrier.", "At a charge of +1, it has 1 Ge at 1.82 Å, where S had 1 Ge at 2.22 Å and 2 In at 2.67 Å (of which 2 In are now 3.00 to 3.16 Å away), and lies 0.5 Å off the site. At a charge of −1, it has 2 In at 2.19 Å, where S had 1 Ge at 2.22 Å and 2 In at 2.67 Å (of which 1 Ge is now 2.72 Å away), and lies 0.9 Å off the site, and 2 Ge atoms have moved 0.6 to 0.7 Å off their sites.", "With self-interaction taken out, the study in r²SCAN traps a hole 1.01 eV from the valence-band top, at a charge of 0. Methods can differ by half an eV or more on such a carrier, even on one structure.", "The remaining notes are on the crystal's structure and ground state.", "The crystal lies 6 meV per atom above another structure of this formula, one from our own calculations in space group R-3."]}, "run_times": {"this_property": ["Our DFT code, r²SCAN single point, 2 runs (10 atoms): 7 s (4×4×4 k-mesh) and 10 s (192 k-points) on 4 vCPUs (AMD EPYC).", "Our DFT code, r²SCAN single point with band energies, 2 runs (10 atoms, 4×4×4 k-mesh): 9 s (bands at 15 k-points) and 14 s (bands at 63 k-points) on 4 vCPUs (AMD EPYC).", "Our DFT code, HSE06 single point with band energies (10 atoms, 81 k-points, bands at 1 k-point): 60 s on 16 vCPUs (Intel Xeon).", "Our DFT code, r²SCAN single point with band energies (10 atoms, 96 k-points, bands at 4 k-points): 8 s on 4 vCPUs (Intel Xeon).", "Our DFT code, r²SCAN DFPT Γ-point phonons, permittivity and Born charges with their ground state (10 atoms, 81 k-points, further k-points of its own for the field's response): 93 s on 4 vCPUs (Intel Xeon 6975P-C).", "pydefect, finite-size charge corrections, 42 runs: 2 to 5 s each on 4 vCPUs, summing to 1.7 min.", "Its runs, timed or not, include those on the perfect crystal, and the semilocal search for the defect's structures."]}}